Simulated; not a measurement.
{"formula": "Zn2TeSe", "space_group": "P-4m2", "property": "point defect", "of": {"defect": "Te vacancy"}, "method": {"name": "r²SCAN+rVV10 supercell at one k-point, searched from several starting structures in PBEsol, corrected for its size, and set against HSE06's band edges", "program": "VASP 6.6.1, with our DFT code for the band edges and the permittivity, and pydefect 0.10.1 for the correction", "known_error": "Seven anion vacancies' levels were 0.6 eV from measured ones on average; formation energies were 0.5 eV off for Schottky and Frenkel pairs, nearly all in halides, and a like calculation of neutral oxygen vacancies was 0.8 eV off."}, "notes": ["Charges from +2 to −2 were calculated, in a supercell of 48 atoms whose images lie 11.0 Å apart. There, at one mean-value k-point, away from Γ, VASP relaxed 13 defect structures with PBEsol, and then, with r²SCAN+rVV10, the best at each charge that the defect held. A relaxation stops, often at its first step in the second functional, once it is predicted to gain under 4 meV more in the first or 8 meV in the second, and that gain is counted. One that runs out of steps may have up to 50 meV left. The size correction (after Kumagai and Oba) uses a static permittivity of 9.9 to 10.1 by axis.", "The remaining notes are on the crystal's structure and ground state.", "The gap in r²SCAN+rVV10 is typically 20 to 30% too narrow, by our tests.", "With spin–orbit coupling a gap in r²SCAN+rVV10 is usually too narrow, so it needn't be nearer the real one than the gap without."], "caution": "The crystal's structure or ground state is in some doubt; see the notes after the results.", "values": {"host_band_gap_eV": 1.99, "stable_charges": [2, 0, -2], "transition_levels": [{"charges": "+2/0", "above_valence_band_eV": 0.79, "below_conduction_band_eV": 1.2}, {"charges": "0/-2", "above_valence_band_eV": 1.5, "below_conduction_band_eV": 0.48}], "formation_energy_with_fermi_level_at_valence_band_top_eV": {"+2": 0.45, "+1": 1.66, "0": 2.03, "-1": 3.73, "-2": 5.04}, "formation_energy_with_fermi_level_in_mid_gap_eV": 2.03, "growth_for_these_energies": {"favours_the_defect": "most", "chemical_potentials_from_elements_at_0_K_eV": {"Te": -1.07}, "in_equilibrium_with": ["the phases into which the crystal would decompose, in its place", "elemental Zn", "solid ZnSe from the Materials Project"]}, "opposite_growth": {"chemical_potentials_from_elements_at_0_K_eV": {"Te": 0.0}, "in_equilibrium_with": ["the phases into which the crystal would decompose, in its place", "elemental Te"], "adds_to_formation_energy_eV": 1.07}, "capture_of_a_carrier": {"charge_before": 1, "captures": "hole", "zero_phonon_line_eV": 1.21, "relaxation_energy_eV": 1.16, "mean_phonon_energy_meV": 12, "huang_rhys_factor": 94.9, "classical_barrier_to_nonradiative_capture_eV": 0.0, "emission_peak_if_radiative_eV": null, "emission_width_at_300_K_eV": null}}, "structure": {"cell": {"a": 4.152, "c": 5.847}, "sites": [["Zn", "2g", 0, 0.5, 0.2686], ["Te", "1a", 0, 0, 0], ["Se", "1c", 0.5, 0.5, 0.5]], "relaxed_in": "r²SCAN+rVV10", "starting_structure": "an ordered model of a disordered alloy, made by putting other elements into a structure from the Materials Project or the Crystallography Open Database and relaxing it with the learned potential PET-OMat"}, "ground_state": {"method": "r²SCAN+rVV10", "program": "our DFT code", "energy_above_hull_meV_per_atom": 25, "magnetic_order": "none"}, "repeats": [{"of": "the study of a defect", "report": ["Where the record gives no value, any figure that this repeat has for it isn't a value either.", "With r²SCAN+rVV10, our DFT code recomputed the charge states that are stable or nearly so, on VASP's structures, with its own PAW files and elemental energies. The conditions of growth, the permittivity and HSE06's shift of the band edges weren't recomputed. Our DFT code's orbitals weren't examined, so VASP's runs decide which states count, and which of them move with a band edge. VASP's values are in brackets. Counting from the valence-band top, it has (+2/0) at 0.80 eV (0.79 eV); (0/−2) at 1.51 eV (1.50 eV). The defect's formation energy in mid-gap is 2.05 eV (2.03 eV), and its emission peaks at 0.05 eV (0.05 eV). The band is 0.59 eV wide (0.58 eV) at 300 K, but that keeps the phonons' energy from VASP's forces. The light is that of the transition that was picked from VASP's levels, and its relaxation is 1.18 eV (1.16 eV).", "The repeat doesn't remove any doubt that the notes give."], "run_times": {"this_calculation": ["Our DFT code, r²SCAN+rVV10 single point, 7 runs (1 k-point): from 21 s (47 atoms, charged cell) to 57 s (47 atoms, spin-polarised, charged cell) on 4 vCPUs (AMD EPYC), summing to 3.9 min.", "pydefect, finite-size charge corrections, 5 runs: 2 s each on 4 vCPUs (Intel Xeon), summing to 10 s.", "Our DFT code, r²SCAN+rVV10 single point with band energies, 2 runs (4 atoms, 245 k-points): 8 s (bands at 26 k-points) and 9 s (bands at 4 k-points) on 4 vCPUs (AMD EPYC).", "Together these used 17 vCPU-minutes."]}}], "notes_on_the_results": {"notes": ["Aligned by the mean electrostatic potential, HSE06's valence-band top lies 0.27 eV below r²SCAN+rVV10's, and its conduction-band bottom 0.25 eV above r²SCAN+rVV10's, whose gap is 1.46 eV with the supercell's settings. These values leave out spin–orbit coupling, which narrows the ground state's gap by 0.23 eV. Unless it is said below, a deep level stays put while those edges move, so its depth changes by that edge's shift.", "The level (+2/0) takes more than one electron at once (negative U), and there the charge +1 lies 0.42 eV higher. The level (0/−2) takes more than one electron at once (negative U), and there the charge −1 lies 0.19 eV higher.", "At a charge of +2, its 4 nearest Zn (at first 2.60 Å away) move about 0.5 Å outwards. At a charge of 0, its 4 nearest Zn (at first 2.60 Å away) move by up to 0.4 Å outwards and 0.7 Å inwards. At a charge of −2, its 4 nearest Zn (at first 2.60 Å away) move about 0.6 Å inwards.", "These energies put the crystal 25 meV per atom above its competing phases of other formulas, which is within the functional's error, so it is taken as level with them, which narrows the chemical potentials' range or fixes them.", "At a charge of +1 the defect can capture a hole from the valence-band top, which frees 1.21 eV. The atoms then move, by 9.0 amu^½ Å in mass-weighted distance, and give 1.16 eV to phonons, so the emission peaks at 0.05 eV. Of that relaxation, 0.10 eV is the correction for the cell's size, mostly for the ions' polarisation beyond it. The motion and its forces are only those within the cell. By the forces that set off that motion, the phonons' mean energy is 12 meV, and so the Huang–Rhys factor is 95. That makes the band 0.28 eV wide at half its height in the cold, and 0.58 eV at 300 K. The two states' parabolas cross 0.00 eV up, which is the classical barrier to capture without light. Any error in HSE06's gap passes into these energies. This capture is at the level (+2/+1), 1.21 eV above the valence-band top and 0.78 eV below the conduction-band bottom. That isn't among the levels above, since the state at a charge of +1 misses being stable by 0.42 eV where it comes nearest. In that state, with one unpaired electron and 47% of the atoms' spin on two Zn, its 4 nearest Zn (at first 2.60 Å away) move by up to 0.5 Å outwards and 0.2 Å inwards. Stiff modes rule the phonons' mean energy, so the Huang–Rhys factor is a lower bound. By these energies so much of what the capture frees goes to phonons that it would hardly give light, so its peak and width are only for information. In our tests in GaN, this method's emission peaks were 0.15 to 0.9 eV too low.", "The remaining notes are on the crystal's structure and ground state.", "Another structure of this formula, one from Alexandria in space group I-42d, lies 11 meV per atom below the crystal."]}, "run_times": {"this_property": ["Our DFT code, r²SCAN single point, 2 runs (4 atoms): 8 s (96 k-points) and 14 s (392 k-points) on 4 vCPUs (Intel Xeon).", "Our DFT code, r²SCAN single point with band energies, 3 runs (4 atoms): from 7 s (96 k-points, bands at 3 k-points) to 19 s (96 k-points, bands at 78 k-points) on 4 vCPUs (Intel Xeon), summing to 35 s.", "Our DFT code, HSE06 single point with band energies (4 atoms, 108 k-points, bands at 1 k-point): 13 s on 16 vCPUs (AMD EPYC).", "Our DFT code, r²SCAN DFPT Γ-point phonons, permittivity and Born charges with their ground state (4 atoms, 150 k-points, 968-point k-mesh for the density and further k-points of its own for the field's response): 1.9 min on 4 vCPUs (Intel Xeon).", "pydefect, finite-size charge corrections, 16 runs: 2 to 3 s each on 4 vCPUs, summing to 39 s.", "Its runs, timed or not, include those on the perfect crystal, and any on an element, but not those behind its hull of competing phases."]}}